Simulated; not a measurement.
{"formula": "Be2(BO3)I", "space_group": "R-3c", "property": "relaxed structure and formation energy", "method": {"name": "r²SCAN", "program": "dft", "known_error": "On oxides and halides in our tests, it missed measured formation enthalpies by 0.07 eV per atom and volumes by 1% on average. Its competing phases and elements may have used any of our builds. Put on one zero, their energies agreed within 0.13 meV per atom in nine of ten, but about one magnetic run in fifty ended in another state."}, "notes": ["A learned potential took the relaxation's first steps, and DFT finished it. No distortion of lower symmetry was looked for, except any that an order of spins or orbitals brings, so the crystal may be unstable against one.", "The values with spin–orbit coupling rest on a further run, with no atom moved. All the others leave it out.", "The hull is built from a list of measured and predicted phases of these elements, in the same method. Most of those were relaxed by a learned potential and then loosely by DFT, which in a few left the potential's cell as it was.", "Our list of phases has no other structure of this formula, so none was compared.", "The gap in r²SCAN is typically 20 to 30% too narrow, by our tests.", "With spin–orbit coupling a gap in r²SCAN is usually too narrow, so it needn't be nearer the real one than the gap without."], "structure": {"cell": {"a": 4.448, "c": 35.787}, "sites": [["Be", "12c", 0, 0, 0.0713], ["B", "6a", 0, 0, 0.25], ["O", "18e", 0.3086, 0, 0.25], ["I", "6b", 0, 0, 0]], "relaxed_in": "r²SCAN", "before_relaxation": {"source": "a guess, made by putting other elements into another crystal's structure, and relaxing or resizing it with learned potentials", "space_group": "R-3c", "cell": {"a": 4.458, "c": 35.497}, "sites": [["Be", "12c", 0, 0, 0.0722], ["B", "6a", 0, 0, 0.25], ["O", "18e", 0.308, 0, 0.25], ["I", "6b", 0, 0, 0]]}}, "values": {"formation_energy_eV_per_atom": -2.385, "energy_above_hull_meV_per_atom": 0, "cohesive_energy_eV_per_atom": 5.75, "band_gap_eV": 4.42, "gap_is_direct": true, "least_direct_gap_eV": 4.42, "density_g_per_cm3": 3.31, "volume_Å3_per_atom": 14.6, "magnetic_order": "none", "formation_energy_with_spin_orbit_eV_per_atom": -2.381, "band_gap_with_spin_orbit_eV": 4.08, "least_direct_gap_with_spin_orbit_eV": 4.08, "dimensions_of_bonding": 3, "is_polar": false, "nearest_neighbours_Å": {"B–O": 1.37, "Be–O": 1.6, "Be–I": 2.55}, "neighbours": {"Be": "3 O at 1.60 Å and 1 I at 2.55 Å [BeO₃I tetrahedron, angles 106 to 113°]", "B": "3 O at 1.37 Å", "O": "1 B at 1.37 Å and 2 Be at 1.60 Å", "I": "2 Be at 2.55 Å (180° apart)"}, "shortest_distances_of_other_pairs_Å": {"Be–B": 2.6, "Be–Be": 2.71}, "lowest_mixture_of_other_formulas": [{"formula": "BeB2O4", "space_group": "R-3", "share_of_atoms": 0.5, "formation_energy_eV_per_atom": -2.705, "structure_is_from": "our own calculations"}, {"formula": "BeO", "space_group": "P6_3mc", "share_of_atoms": 0.286, "formation_energy_eV_per_atom": -2.978, "structure_is_from": "the Materials Project"}, {"formula": "BeI2", "space_group": "I4_1/acd", "share_of_atoms": 0.214, "formation_energy_eV_per_atom": -0.668, "structure_is_from": "the Materials Project"}], "energy_above_that_mixture_meV_per_atom": -39}, "notes_on_the_results": {"notes": ["Through its 3 O and 1 I, Be shares corners with 4 Be (Be–O/I–Be 116 to 180°) and 3 B. Through its 3 O, B shares corners with 6 Be.", "The formation energy is relative to hcp Be, α-rhombohedral B, O₂ molecules and solid I₂.", "The relaxed crystal is itself among the listed phases, one built by analogy with a form of Be₂BO₃Cl.", "No moments survive from a start with parallel spins.", "The band gap is direct, at Γ."]}, "run_times": {"relaxation_and_ground_state": ["The learned potential PET-MAD, first guess at the structure, which DFT may not use (14 atoms): 13 s on 4 vCPUs (AMD EPYC).", "r²SCAN single point, 3 runs (14 atoms): from 9 s (49 k-points) to 16 s (242 k-points) on 4 vCPUs (Intel Xeon), summing to 36 s.", "r²SCAN relaxation (14 atoms, 50 k-points, 6 steps): 12 s on 4 vCPUs (Intel Xeon).", "r²SCAN single point with band energies, 2 runs (14 atoms, 50 k-points): 7 s (bands at 3 k-points) and 26 s (bands at 48 k-points) on 4 vCPUs (Intel Xeon).", "r²SCAN+SOC single point with band energies, 2 runs (14 atoms, 49 k-points): 7 s (bands at 7 k-points) and 11 s (with a search for the band edges over many further k-points) on 16 vCPUs (Intel Xeon).", "Together these used 11 vCPU-minutes."]}}